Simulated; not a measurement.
{"step": "N2* → 2 N*", "face": "Ni(111)", "about": "Part of a network of reactions for the thermal atomic layer deposition of Ni on itself. The slab was cut from the crystal at rev-vdW-DF2's lattice (a = 3.497 Å), and is 6.1 Å thick, with its lowest 50% of atoms held. It's a magnet in rev-vdW-DF2, with up to 0.7 μB on an atom, and the learned potentials that proposed its structures take no spin. In rev-vdW-DF2's tests of this slab with Cl, CO and an adatom, a finer k-mesh than the energies' moved an energy of adsorption by up to 0.01 eV (0.8%), a wider cell (where the site was the same) by 0.007 eV (0.4%), and more held layers by 0.01 eV (0.6%), where the percentages are of those energies' mean size. r²SCAN+rVV10 makes the clean slab a stronger magnet than rev-vdW-DF2 does (0.81 μB an atom against 0.65), and can stand apart on it: counted from CH₄ and H₂, it puts a C atom 0.48 eV higher, against at most 0.13 on the pure metals without spin.", "method": "Plane-wave PAW DFT in our DFT code. rev-vdW-DF2 made the structures and vibrations, from starts that learned potentials proposed, and r²SCAN+rVV10, optB88-vdW and RPBE are single points on those structures. optB88-vdW is close kin to rev-vdW-DF2, so their agreement shows little, and RPBE has no dispersion, so it binds large fragments too weakly. A star marks what is adsorbed. Each fragment is alone in its cell on a clean face, where a film that grows is crowded and rough. Energies are electronic, with no zero-point energy unless they say so. The slab is Ni64, with its lowest 32 atoms held, in a cell of 0.85 nm² by 20 Å, with a dipole correction. Its k-mesh is 2×2 shifted for structures and 3×3 shifted for energies, which are extrapolated from a Gaussian smearing of 0.2 eV. Each energy had a search for lower electronic states. rev-vdW-DF2's also tested for a magnet, and the other methods have spin only where it found one. Wavenumbers are with the slab held still, so by the reduced mass the stretch of a bond to one of its atoms is too low, by up to about half where that atom is much the lighter. Reactants and products are each at their lowest found, and apart, from runs that aren't among those timed here. Free molecules and solids were relaxed in rev-vdW-DF2 too, in cells and meshes of their own, and each method has one cutoff for them and the slab. Atoms count as bonded within 1.22 times the sum of their covalent radii plus 0.1 Å, and hollows of different stacking aren't told apart.", "search": "The learned potential PET-MAD began 18 scans and 40 guesses with the bonds half made, and refined the lowest, which it also tried at 24 other places. Another learned potential climbed from 32 copies of the lowest tops. DFT tried 3 of the lowest paths, and a lower one may exist. Moves between sites and conformers are taken to be faster than the step. One calculator jumped between all these structures, which is the likely cause of any warning on its trajectory's energy.", "known_errors": ["Against 15 barriers of small molecules on Ru, Rh, Ir and NiAl, derived from measurements (three are those of functionals that match molecular beams, one of them RPBE), the mean absolute error was 0.41 eV (46% of the mean size) in rev-vdW-DF2, 0.50 (55%) in r²SCAN+rVV10, 0.35 (39%) in optB88-vdW and 0.16 (18%) in RPBE. On average rev-vdW-DF2 put the 7 from the gas 0.56 eV (77%) too low, the 5 splittings on the surface 0.29 eV (31%) too low and the 3 recombinations 0.28 eV (22%) too high. In rev-vdW-DF2, 29 differences between them of over 0.2 eV (0.87 on average) were 58% off, and 86% had the right sign. So rev-vdW-DF2 missed our pass mark (0.2 eV and 25%, with differences under 50% off and 85% right in sign). RPBE met it. Trends between faces are barely tested. No measured case had a halogen, a precursor or a large ligand, or was on Mo or a silicide.", "A random 162 steps were searched again on PET-MAD alone, about three times as hard and from another seed. In rev-vdW-DF2 its top was over 0.1 eV lower (about 14% of a typical barrier) in 24, and that much higher in 11. Only 10 of the lower ones were converged saddles that lead to the products, and those were at most 0.5 eV lower.", "As a test of the program alone, VASP made r²SCAN+rVV10 single points on the same structures for 1099 steps of smaller fragments without spin. Its barriers differed from our DFT code's by a mean 0.004 eV (0.6% of their mean size), and by at most 0.03."], "outcome": "The top is a saddle that was converged on DFT's forces, with a negative curvature along its mode. DFT relaxations from its two sides gave the structures before and after it. Those could stop at 0.05 eV/Å, so either may be a shelf and no true minimum.", "top_above_the_reactants_eV": {"rev-vdW-DF2": 1.95, "r²SCAN+rVV10": 2.1, "optB88-vdW": 2.05, "RPBE": 2.41, "range": "0.46 eV, 22% of their mean size (0.15 eV without RPBE)"}, "top_above_the_free_molecule_eV": {"rev-vdW-DF2": 1.42, "r²SCAN+rVV10": 1.51, "optB88-vdW": 1.52, "RPBE": 2.32, "range": "0.90 eV, 53% of their mean size (0.10 eV without RPBE)", "signs": "agree"}, "reaction_energy_eV": {"rev-vdW-DF2": 0.0, "r²SCAN+rVV10": 0.1, "optB88-vdW": 0.09, "RPBE": 0.5, "range": "0.50 eV, 290% of their mean size (0.10 eV without RPBE)", "signs": "too near zero to tell"}, "rates": {"about": "By transition-state theory, at kT/h over the highest in free energy of the top and the two sides, with no tunnelling, diffusion or count of equivalent paths. Where two fragments meet, a constant is per site, and is to be multiplied by both coverages. The adsorbate's atoms vibrate harmonically on a rigid slab, with imaginary modes and those under 50 cm⁻¹ raised to that, which understates the entropy of what is loosely bound.", "°C": [200, 300, 400], "forward": {"rev-vdW-DF2_zero_point_change_to_the_top_eV": -0.07, "rev-vdW-DF2_prefactor_over_the_top_at_300_°C_per_s": "3.8e+11", "log10_rate_constant_per_s": {"rev-vdW-DF2": [-8.5, -5.0, -2.5], "r²SCAN+rVV10": [-10.0, -6.3, -3.6], "optB88-vdW": [-9.6, -5.9, -3.3], "RPBE": [-13.4, -9.0, -6.0], "range": [4.9, 4.0, 3.5], "range_without_RPBE": [1.5, 1.3, 1.1]}}, "backward": {"rev-vdW-DF2_zero_point_change_to_the_top_eV": -0.06, "rev-vdW-DF2_prefactor_over_the_top_at_300_°C_per_s": "2.0e+13", "log10_rate_constant_per_s": {"rev-vdW-DF2": [-6.9, -3.3, -0.7], "r²SCAN+rVV10": [-7.4, -3.7, -1.1], "optB88-vdW": [-7.0, -3.4, -0.8], "RPBE": [-6.5, -2.9, -0.5], "range": [0.9, 0.8, 0.6], "range_without_RPBE": [0.5, 0.4, 0.4]}}, "from_the_gas": {"about": "Of an ideal gas that is trapped at every collision, and then either leaves or takes this step, on 15 sites a nm².", "collisions_per_site_and_s_at_10_Pa": [15000.0, 14000.0, 13000.0], "log10_chance_per_collision": {"rev-vdW-DF2": [-18.5, -15.9, -14.0], "r²SCAN+rVV10": [-19.5, -16.7, -14.7], "optB88-vdW": [-19.6, -16.7, -14.7], "RPBE": [-28.1, -23.8, -20.7], "range": [9.6, 7.9, 6.7], "range_without_RPBE": [1.1, 0.8, 0.7]}}}, "in_rev-vdW-DF2": {"apart": {"N2*": "N to 1 Ni", "N*": "N to 3 Ni"}, "along_the_path": {"before": {"eV_against_the_top_on_the_structures_mesh": -1.39, "parting_N1–N2_Å": 1.2, "bonded": "N to 2 Ni (×2)"}, "top": {"eV_against_the_top_on_the_structures_mesh": 0.0, "parting_N1–N2_Å": 1.73, "bonded": "N to 3 Ni (×2)"}, "after": {"eV_against_the_top_on_the_structures_mesh": -1.67, "parting_N1–N2_Å": 2.88, "bonded": "N to 3 Ni (×2)"}}, "at_the_top": {"bonds_to_the_slab_Å": {"N1–Ni(s)": [1.78, 1.85, 2.0], "N2–Ni(s)": [1.77, 1.84, 2.02]}, "own_bonds_Å": {"N1–N2": 1.73}, "bader_charge_e": -1.19, "bader_charges_e": {"N1": -0.6, "N2": -0.59}, "work_function_eV": {"clean": 5.33, "with_it": 5.59}, "d_band_centre_of_the_bonded_atoms_when_clean_eV": -1.46, "moment_of_the_cell_μB": {"clean": 41.45, "with_it": 39.51}, "largest_move_of_a_slab_atom_Å": 0.22, "wavenumbers_cm-1": "599i 184 421 485 525 531", "structure_Å": "N1 0.00 0.00 1.18; N2 -0.86 1.51 1.18; Ni(s) 1.34 0.39 0.07; Ni(s) 0.06 -1.73 0.17; Ni(s) -1.35 0.24 -0.07; Ni(s) 0.12 2.49 0.07; Ni(s) -2.35 2.44 0.17"}}, "notes": ["No barrier was sought between the gas and its adsorbed state."], "run_times": ["a search for a fragment's poses with the learned potential PET-MAD (66 atoms): 131 s on 16 vCPUs (Intel Xeon).", "a search for a step's saddles with the learned potential PET-MAD (66 atoms): 222 s on 16 vCPUs (AMD EPYC).", "rev-vdW-DF2 search for a saddle and its ends in our DFT code, with the learned potential PET-MAD choosing the steps, 2 runs (66 atoms): 954 to 1,154 s each on 16 vCPUs (Intel Xeon).", "rev-vdW-DF2 relaxation of a slab in our DFT code (64 atoms): 78 s on 16 vCPUs (AMD EPYC).", "rev-vdW-DF2 single point on a slab in our DFT code, with a search for lower electronic states, 3 runs (64 to 66 atoms): 79 to 169 s each on 16 vCPUs (AMD EPYC).", "r²SCAN+rVV10 single point on a slab in our DFT code, with a search for lower electronic states, 2 runs (64 to 66 atoms): 303 to 445 s each on 16 vCPUs (AMD EPYC).", "optB88-vdW single point on a slab in our DFT code, with a search for lower electronic states, 2 runs (64 to 66 atoms): 140 to 276 s each on 16 vCPUs (AMD EPYC, Intel Xeon).", "RPBE single point on a slab in our DFT code, with a search for lower electronic states, 2 runs (64 to 66 atoms): 122 to 141 s each on 16 vCPUs (AMD EPYC, Intel Xeon).", "searches for saddles and their ends with a learned potential, and not DFT (66 atoms): 8 s on one shared H100.", "rev-vdW-DF2 force constants of an adsorbate by finite differences in our DFT code (66 atoms): 151 s on 16 vCPUs (AMD EPYC)."]}